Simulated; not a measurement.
{"formula": "CaPa2F11", "space_group": "Ibam", "property": "plasma frequency and Fermi velocity", "method": {"name": "r²SCAN", "program": "The DFT code and BoltzTraP2 26.3.1", "known_error": "In our tests on 28 metals, its plasma frequencies missed the measured ones by 13% in the median and were mostly too high, most of all in the magnets Fe and FeSn, at 1.7 and 2.6 times the measured."}, "notes": ["BoltzTraP2 interpolated the bands from 531 irreducible k-points. The sums over the Fermi surface are at 300 K, without spin–orbit coupling. The plasma frequency is Drude's, unscreened. All electrons are taken to have one mean free path λ, which isn't calculated. Correlations that make electrons heavier are left out.", "In reality an actinide's 5f bands are much changed by spin–orbit coupling and by correlation, which are left out, so these figures are only a rough guide wherever those bands reach the Fermi level.", "These are the figures of the magnetic order that is given, and can change much with that order.", "The remaining notes are on the crystal's structure and ground state.", "Few compounds of Pa have been made, so a missing competing phase is likelier than usual.", "A partly filled 5f shell has several states in r²SCAN, and a calculation can end in one that is up to 0.1 eV per atom above the lowest, with another gap and another ranking of the magnetic orders.", "r²SCAN can give a metal moments that are too large, or that the real one lacks, and can choose the wrong order."], "caution": "Some of these results are doubtful; see the notes after them.", "structure": {"cell": {"a": 8.492, "b": 10.401, "c": 10.954}, "sites": [["Ca", "4a", 0, 0, 0.25], ["Pa", "8j", 0.1508, 0.3175, 0], ["F", "4d", 0.5, 0, 0], ["F", "8j", 0.1271, 0.7117, 0], ["F", "16k", 0.0945, 0.1801, 0.1399], ["F", "16k", 0.2233, 0.0742, 0.3647]], "relaxed_in": "r²SCAN", "starting_structure": "a calculated one from the Alexandria database"}, "values": {"plasma_frequency_eV": 0.17, "rms_fermi_velocity_1e5_m_per_s": 0.19, "resistivity_times_mean_free_path_1e-16_ohm_m2": 341, "lowest_plasma_frequency_eV": 0.09, "highest_plasma_frequency_eV": 0.22, "resistivity_times_mean_free_path_along_best_axis_1e-16_ohm_m2": 211, "resistivity_times_mean_free_path_along_worst_axis_1e-16_ohm_m2": null, "spin_polarisation_of_current_percent": 100}, "ground_state": {"method": "r²SCAN", "program": "dft", "energy_above_hull_meV_per_atom": 36, "magnetic_order": "ferromagnetic", "kind_of_order_is_decided_in_this_method": false}, "notes_on_the_results": {"notes": ["The plasma frequency is 0.22 eV along b, 0.17 along a and 0.09 along c, with a root mean square of 0.17.", "The resistivity times λ is 211 × 10⁻¹⁶ Ω m² along b, 317 along a and 1100 along c, with a harmonic mean of 341. A product of over 999 isn't given as a value, since it is only rough, and the k-mesh's noise can make it far too low.", "The mean plasma frequency is 0.17 eV for the majority spin and 0.00 eV for the minority spin, which add in squares. In these sums the two spins have 0.52 and 0.00 states per eV and atom. With one relaxation time, the current's spin polarisation is 100%, in favour of the majority spin.", "A plasma frequency under 0.2 eV may be mostly the k-mesh's noise.", "The remaining notes are on the crystal's structure and ground state.", "The ground state's moments on protactinium are the spins alone, without the orbital moments that spin–orbit coupling brings. The real moments on protactinium, and their order, may be quite different, or they may vanish.", "The magnetic order is undecided, since the lowest states are too close to rank with confidence.", "The ground state's Fermi level lies about 0.1 eV above a gap of about 4.8 eV, with 2 electrons between them for every 28 atoms, and less than 0.1 eV below a gap of about 0.7 eV, with 2 holes between them for every 28 atoms. r²SCAN puts the filled 5f levels of protactinium too high and the empty ones too low, which can close a gap, and then makes its magnetic order unreliable. Such salts are usually insulators, so the real crystal may well have a gap."]}, "run_times": {"this_property": ["r²SCAN single point with band energies, 7 runs (28 atoms, 192 k-points, spin-polarised): from 51 s (bands at 38 k-points) to 3.7 min (bands at 320 k-points) on 16 vCPUs, summing to 16 min.", "BoltzTraP2, band interpolation and Boltzmann transport, 4 runs (28 atoms, 4 bands): from 2 s (38 irreducible k-points) to 3 s (531 irreducible k-points) on 4 vCPUs (Intel Xeon), summing to 9 s.", "Together these used 4.4 vCPU-hours."]}}